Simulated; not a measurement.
{"formula": "K3YF6", "space_group": "P2_1/c", "property": "electric field gradients and quadrupole couplings", "method": {"name": "r²SCAN", "program": "dft", "known_error": "In our tests on 74 crystals, 83 quadrupole couplings of various elements lay typically 10% from the measured ones, and within 25% four times in five, though small ones can be far off."}, "notes": ["The gradients are for atoms at rest. Vzz is the tensor's principal value of largest size. A coupling is the size of eQVzz/h, for the isotope's tabulated quadrupole moment Q (Stone, IAEA, INDC(NDS)-0833, 2021). A site's number counts its element's sites in the structure's order.", "The remaining notes are on the crystal's structure and ground state.", "The gap of a halide in r²SCAN is typically 25 to 35% too narrow, by our tests."], "caution": "Some of these results are doubtful; see the notes after them.", "structure": {"cell": {"a": 6.291, "b": 6.57, "c": 10.805, "beta": 124.17}, "sites": [["K", "2a", 0, 0, 0], ["K", "4e", 0.2224, 0.0556, 0.7426], ["Y", "2d", 0.5, 0, 0.5], ["F", "4e", 0.1706, 0.1786, 0.4496], ["F", "4e", 0.2507, 0.7328, 0.4225], ["F", "4e", 0.3965, 0.0643, 0.2751]], "relaxed_in": "r²SCAN", "starting_structure": "a calculated one from the Materials Project"}, "values": {"sites": {"K1": {"Vzz_1e21_V_per_m2": -1.36, "asymmetry": 0.15, "Vzz_axis": "at 26° to its shortest bond (to F)", "isotope": "39K", "quadrupole_coupling_size_MHz": 1.99, "highest_NQR_line_MHz": 0.999}, "K2": {"Vzz_1e21_V_per_m2": -1.55, "asymmetry": 0.98, "isotope": "39K", "quadrupole_coupling_size_MHz": 2.26, "highest_NQR_line_MHz": 1.3}, "Y": {"Vzz_1e21_V_per_m2": 2.38, "asymmetry": 0.39}, "F1": {"Vzz_1e21_V_per_m2": -0.73, "asymmetry": 0.29}, "F2": {"Vzz_1e21_V_per_m2": -0.82, "asymmetry": 0.85}, "F3": {"Vzz_1e21_V_per_m2": 0.67, "asymmetry": 0.43}}}, "ground_state": {"method": "r²SCAN", "program": "dft", "energy_above_hull_meV_per_atom": 22, "magnetic_order": "none"}, "notes_on_the_results": {"notes": ["Where the asymmetry is near 1, Vzz's sign and axis say little."]}, "run_times": {"this_property": ["r²SCAN single point with electric field gradients (20 atoms, 96 k-points): 8 s on 16 vCPUs (AMD EPYC)."]}}